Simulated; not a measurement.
{"formula": "CdZnSe2", "space_group": "R3m", "property": "a calculation that gave no result", "of": {"calculation": "a search for hops in a learned potential", "settings": {"ion": "Se", "by": "interstitial"}}, "method": {"name": "a search for hops in a learned potential, for the crystal as relaxed in r²SCAN+rVV10", "program": "UPET 0.3.1, and the DFT code"}, "notes": ["The remaining notes are on the crystal's structure and ground state.", "The gap in r²SCAN+rVV10 is typically 20 to 30% too narrow, by our tests."], "structure": {"cell": {"a": 4.135, "c": 20.51}, "sites": [["Cd", "3a", 0, 0, 0], ["Zn", "3a", 0, 0, 0.4974], ["Se", "3a", 0, 0, 0.1282], ["Se", "3a", 0, 0, 0.6161]], "relaxed_in": "r²SCAN+rVV10", "starting_structure": "a calculated one from the Materials Project"}, "ground_state": {"method": "r²SCAN+rVV10", "program": "dft", "energy_above_hull_meV_per_atom": 27, "magnetic_order": "none"}, "notes_on_the_results": {"notes": ["No barrier is given for interstitial Se, since the learned potential PET-MAD lets the extra Se bond to another, as a neutral atom would and an ion wouldn't, so it may have missed the ion's own hops. So DFT had no sound path to calculate. The search ran in the learned potential PET-MAD, in a supercell of 64 atoms that repeats every 11.7 Å, with the crystal's lattice held. The interstitial and its saddles were then relaxed again in a cell of 256 atoms (20.3 Å), whose energies are given. The potential has no notion of charge. The interstitial can rest in several forms. Form A is a pair of Se atoms 2.41 Å apart that share one Se1 site. Form B, which is 0.23 eV higher, is a pair of Se atoms 2.34 Å apart that share one Se1 site. Form C, which is 0.57 eV higher, is a pair of Se atoms 2.42 Å apart that share one Se2 site. Energies are counted from the interstitial's lowest form. The interstitial's lowest hops are one from form A to form A, of 1.77 Å, with its saddle at 0.16 eV; one from form A to form A, in which 3 atoms move together, by 1.75, 1.37 and 1.22 Å, at 0.18 eV; one from form A to form B, of 1.38 Å along ⟨2 −1 1⟩, at 0.26 eV; one from form B to form B, of 1.27 Å along a, at 0.30 eV; one from form B to form B, in which the interstitial only turns in place, 2 atoms moving by 0.99 and 0.87 Å, at 0.37 eV. Of 40 candidate hops, 24 were followed to a saddle, and 14 of those proved to be several hops in a row. The search dropped 15 of the 40 beforehand, for lying over about 5 eV halfway or for sliding to another resting place. As the potential relaxes them, without DFT, the hops that it followed to a saddle cross the crystal in the ab plane at 0.18 eV. That figure doesn't count as a value. Every barrier, place, length and energy here, but the perfect crystal's, comes from structures that the learned potential relaxed and DFT didn't. In the supercell the potential has 0.19 eV for the saddle that limits its own easiest path, and on the same structures, with no atom moved, a second potential, PET-OMat, has 0.11 eV.", "The remaining notes are on the crystal's structure and ground state.", "Another structure of this formula, one built by analogy in space group I-42d, lies 23 meV per atom below the crystal."]}, "run_times": {"this_calculation": ["The learned potential PET-MAD, relaxations and nudged elastic bands for an interstitial's hops, then single points of the smaller cell in PET-OMat (65 atoms, at least 24 paths, minima and saddles relaxed again with 257 atoms): 49 min on 16 vCPUs (AMD EPYC)."]}}